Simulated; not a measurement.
{"formula": "AuP", "space_group": "Imma", "property": "band gap under pressure", "method": {"name": "r²SCAN, from cells of slightly less and more volume with the shape and atoms relaxed, at 0 K", "program": "dft", "known_error": "In our tests of r²SCAN on nine mostly stiff crystals without moments, the gap's dE/d ln V was on average 1.0 eV from the measured one and its dE/dP 7 meV per GPa, though a soft crystal's error per GPa can be many times that."}, "notes": ["The slopes leave out spin–orbit coupling, which can change them."], "caution": "Some of these results are doubtful; see the notes after them.", "values": {"gap_slope_with_pressure_meV_per_GPa": 117, "gap_slope_with_log_volume_eV": -1.28, "least_direct_gap_slope_with_log_volume_eV": -0.17, "hydrostatic_bulk_modulus_GPa": 11.0}, "structure": {"cell": {"a": 3.28, "b": 8.631, "c": 6.446}, "sites": [["Au", "4a", 0, 0, 0], ["P", "4e", 0, 0.25, 0.136]], "relaxed_in": "r²SCAN", "starting_structure": "a calculated one from the Alexandria database"}, "ground_state": {"method": "r²SCAN", "program": "dft", "energy_above_hull_meV_per_atom": 0, "band_gap_eV": 0.75, "band_gap_with_spin_orbit_eV": 0.79, "magnetic_order": "none"}, "notes_on_the_results": {"notes": ["With 2% less and more volume (steps of 0.02 in ln V), and the shape and atoms relaxed, the pressure changes by +0.24 and −0.20 GPa, which is a bulk modulus of 11.0 GPa. Each 1% of volume changes a by 0.05%, b by −0.44% and c by 1.40%.", "The r²SCAN gap changes by +23 meV when squeezed and by −28 meV when stretched, so dE/d ln V is −1.28 eV and dE/dP is 116.8 meV per GPa.", "The least direct gap changes by +2 meV when squeezed and by −5 meV when stretched, so its dE/d ln V is −0.17 eV and its dE/dP is 15.6 meV per GPa. The two sides differ, so that slope is rough.", "A slope of under 1 eV in the volume is within the method's error, so even its sign is unsure.", "The remaining notes are on the crystal's structure and ground state.", "At its size, the gap in r²SCAN is typically 20 to 40% too narrow, by our tests, and can be under half the real one."]}, "run_times": {"this_property": ["r²SCAN relaxation in a fixed cell, 6 runs (4 atoms, 432 k-points): from 10 s (1 step) to 12 s (3 steps) on 4 vCPUs (AMD EPYC), summing to 67 s.", "r²SCAN single point with band energies, 3 runs (4 atoms, 288 k-points, bands at 74 k-points): 8 to 9 s each on 4 vCPUs (AMD EPYC), summing to 26 s.", "Together these used 6.2 vCPU-minutes."]}}